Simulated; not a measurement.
{"formula": "La2AgZn3Sn4", "space_group": "P-4m2", "property": "plasma frequency and Fermi velocity", "method": {"name": "r²SCAN", "program": "The DFT code and BoltzTraP2 26.3.1", "known_error": "In our tests on 28 metals, its plasma frequencies missed the measured ones by 13% in the median and were mostly too high, most of all in the magnets Fe and FeSn, at 1.7 and 2.6 times the measured."}, "notes": ["BoltzTraP2 interpolated the bands from 228 irreducible k-points. The sums over the Fermi surface are at 300 K, without spin–orbit coupling. The plasma frequency is Drude's, unscreened. All electrons are taken to have one mean free path λ, which isn't calculated. Correlations that make electrons heavier are left out."], "structure": {"cell": {"a": 4.664, "c": 10.951}, "sites": [["La", "2g", 0, 0.5, 0.2487], ["Ag", "1a", 0, 0, 0], ["Zn", "1b", 0.5, 0.5, 0], ["Zn", "2g", 0, 0.5, 0.6304], ["Sn", "1c", 0.5, 0.5, 0.5], ["Sn", "1d", 0, 0, 0.5], ["Sn", "2g", 0, 0.5, 0.8639]], "relaxed_in": "r²SCAN", "starting_structure": "a calculated one from the Alexandria database"}, "values": {"plasma_frequency_eV": 4.15, "rms_fermi_velocity_1e5_m_per_s": 7.68, "resistivity_times_mean_free_path_1e-16_ohm_m2": 27.0, "lowest_plasma_frequency_eV": 1.59, "highest_plasma_frequency_eV": 4.95, "resistivity_times_mean_free_path_along_best_axis_1e-16_ohm_m2": 19.8, "resistivity_times_mean_free_path_along_worst_axis_1e-16_ohm_m2": 99.1}, "ground_state": {"method": "r²SCAN", "program": "dft", "energy_above_hull_meV_per_atom": 38, "magnetic_order": "none"}, "notes_on_the_results": {"notes": ["The plasma frequency is 4.95 eV in the ab plane and 1.59 along c, with a root mean square of 4.15. On their own k-mesh, these sums have 0.27 states per eV and atom at the Fermi level.", "The resistivity times λ is 19.8 × 10⁻¹⁶ Ω m² in the ab plane and 99.1 along c, with a harmonic mean of 27.0."]}, "run_times": {"this_property": ["r²SCAN single point with band energies (10 atoms, 196 k-points, bands at 40 k-points): 15 s on 4 vCPUs (AMD EPYC).", "r²SCAN single point with band energies, 4 runs (10 atoms, 196 k-points): from 12 s (bands at 98 k-points) to 39 s (bands at 320 k-points) on 16 vCPUs, summing to 1.8 min.", "BoltzTraP2, band interpolation and Boltzmann transport, 3 runs (10 atoms, 6 bands): from 4 s (40 irreducible k-points) to 7 s (228 irreducible k-points) on 4 vCPUs (AMD EPYC), summing to 16 s.", "Together these used 31 vCPU-minutes."]}}